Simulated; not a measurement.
{"formula": "BaTiSe2S", "space_group": "P4/mmm", "property": "plasma frequency and Fermi velocity", "method": {"name": "r²SCAN+rVV10", "program": "The DFT code and BoltzTraP2 26.3.1", "known_error": "In our tests on 28 metals, its plasma frequencies missed the measured ones by 13% in the median and were mostly too high, most of all in the magnets Fe and FeSn, at 1.7 and 2.6 times the measured."}, "notes": ["BoltzTraP2 interpolated the bands from 165 irreducible k-points. The sums over the Fermi surface are at 300 K, without spin–orbit coupling. The plasma frequency is Drude's, unscreened. All electrons are taken to have one mean free path λ, which isn't calculated. Correlations that make electrons heavier are left out."], "caution": "Some of these results are doubtful; see the notes after them.", "structure": {"cell": {"a": 5.074, "c": 4.732}, "sites": [["Ba", "1a", 0, 0, 0], ["Ti", "1d", 0.5, 0.5, 0.5], ["Se", "2e", 0, 0.5, 0.5], ["S", "1c", 0.5, 0.5, 0]], "relaxed_in": "r²SCAN+rVV10", "starting_structure": "a calculated one from the Alexandria database"}, "values": {"plasma_frequency_eV": 1.43, "rms_fermi_velocity_1e5_m_per_s": 2.96, "resistivity_times_mean_free_path_1e-16_ohm_m2": 78.4, "lowest_plasma_frequency_eV": 1.42, "highest_plasma_frequency_eV": 1.47, "resistivity_times_mean_free_path_along_best_axis_1e-16_ohm_m2": 76.8, "resistivity_times_mean_free_path_along_worst_axis_1e-16_ohm_m2": 79.2}, "ground_state": {"method": "r²SCAN+rVV10", "program": "dft", "energy_above_hull_meV_per_atom": 82, "magnetic_order": "none"}, "notes_on_the_results": {"notes": ["The plasma frequency is 1.42 eV in the ab plane and 1.47 along c, with a root mean square of 1.43. On their own k-mesh, these sums have 0.22 states per eV and atom at the Fermi level.", "The resistivity times λ is 79.2 × 10⁻¹⁶ Ω m² in the ab plane and 76.8 along c, with a harmonic mean of 78.4.", "In this method it has few carriers, whose number rests on a slight overlap of the bands, so these figures are only rough."]}, "run_times": {"this_property": ["r²SCAN+rVV10 single point with band energies, 2 runs (5 atoms, 360 k-points): 16 s (bands at 70 k-points) and 26 s (bands at 165 k-points) on 4 vCPUs (Intel Xeon).", "r²SCAN+rVV10 single point with band energies (5 atoms, 360 k-points, bands at 320 k-points): 5 s on 16 vCPUs (AMD EPYC).", "BoltzTraP2, band interpolation and Boltzmann transport, 2 runs (5 atoms, 6 bands): 4 s (70 irreducible k-points) and 6 s (165 irreducible k-points) on 4 vCPUs (AMD EPYC).", "Together these used 4.8 vCPU-minutes."]}}